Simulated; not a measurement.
{"formula": "ZnGaSnSb3", "space_group": "Imm2", "property": "Bader charges", "method": {"name": "r²SCAN+rVV10, with Bader's analysis of the density", "program": "our DFT code", "known_error": "In our tests on over 100 crystals, our DFT code's and VASP's mean charges of an element differed by 0.01 e in the median, and by about 0.3 e at most, in perchlorates, where our DFT code's match a calculation with all the electrons."}, "notes": ["Sites are numbered by element in the order of the structure's list, and are given only where an element's atoms differ by 0.05 e or more.", "A Bader charge is not an oxidation state: in a salt it's usually smaller, and in an alloy it also counts how the atoms share the space.", "Our own script averages the atoms' charges, and gives any maximum of the density on a bond between two like atoms of a non-metal or metalloid to those atoms.", "Electrons between the atoms, as in an electride, count as an atom's unless the density has a maximum there.", "The values leave out spin–orbit coupling."], "caution": "The crystal's structure or ground state is in some doubt; see the notes after the results.", "values": {"mean_charges_e": {"Zn": 0.31, "Ga": 0.36, "Sn": 0.36, "Sb": -0.34}, "charges_of_unlike_sites_e": {"Sb1": -0.33, "Sb2": -0.31, "Sb3": -0.39}, "mean_basin_volumes_Å3": {"Zn": 18.7, "Ga": 21.2, "Sn": 30.3, "Sb": 37.2}}, "structure": {"cell": {"a": 4.409, "b": 4.43, "c": 18.604}, "sites": [["Zn", "2a", 0, 0, 0], ["Ga", "2a", 0, 0, 0.3469], ["Sn", "2a", 0, 0, 0.6698], ["Sb", "2b", 0, 0.5, 0.265], ["Sb", "2b", 0, 0.5, 0.5769], ["Sb", "2b", 0, 0.5, 0.9253]], "relaxed_in": "r²SCAN+rVV10", "starting_structure": "a calculated one, made by putting other elements into a structure from the Materials Project or the Crystallography Open Database and relaxing it with the learned potential PET-OMat"}, "ground_state": {"method": "r²SCAN+rVV10", "program": "our DFT code", "energy_above_hull_meV_per_atom": 32, "magnetic_order": "none"}, "notes_on_the_results": {"notes": ["The remaining notes are on the crystal's structure and ground state.", "The ground state's bands, in r²SCAN+rVV10, touch or overlap only slightly, and that functional can close a real gap."]}, "run_times": {"this_property": ["Our DFT code, r²SCAN+rVV10 single point with Bader charges (6 atoms, 512 k-points): 36 s on 4 vCPUs (Intel Xeon)."]}}